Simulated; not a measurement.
{"material": "amorphous SiO₂/largely crystalline HfO₂ with an oxide layer of 75% C and 25% Lu", "family": "dipole layers between amorphous silica and largely crystalline hafnia", "design": {"dopant": "Lu", "codopant": "C", "share": 75}, "added_cations_1e14_per_cm2": {"C": 5.44, "Lu": 1.81}, "method": "Learned potentials made this structure. NEP89 quenched the two films, and PET-MAD relaxed them, and then, with every mass set to 25 u, melted the middle of the stack at 5000 K, held it at 3200 K for 4.5 ps, cooled it to 1400 K in 9 ps and then to 100 K, and relaxed it. r²SCAN at 500 eV (PAW, Γ point, dipole correction) then relaxed it for up to 12 steps, towards 0.12 eV/Å. Atoms tagged 0 stayed where the potentials put them, and those tagged 2 moved as one body. The undoped stacks' and crystalline oxides' values were calculated beforehand in the DFT code, with the same PAW files. A threshold shift is the vacuum step of a blank, which is the same stack with a layer of HfO₂, less this stack's. In trials with C alone, no chain of bonds joined the silica to the hafnia in 12 of 16 cells. The shift of such a cell is that of two separate faces with the oxide between them, and not of a bonded gate stack. About half of the carbon was free CO₂.", "check_against_measurements": "This method missed its check: for six elements, differences between mean shifts were 0.32 V off, where 0.25 was allowed and predicting no change gives 0.44. That supports a large change's direction, and not its size. The other quantities are unchecked. No measured shift was compared for C. No measured shift was compared for Lu.", "limits": "There is no silicon channel, gate metal or fixed charge, and the layer was put at the interface by hand. The potentials have no explicit long-range electrostatics. PET-MAD's energies favour large dipoles more than r²SCAN's do, so it probably exaggerates differences between layers. The slab's free faces can set its gap. The melt's height is fixed by an assumed volume for each oxide, which the added thickness mostly repeats.", "note": "This is one small glass. Its step scatters from glass to glass by 0.6 to 1.2 V, depending on the layer, so only the mean of many is a prediction. A state's shares are as the DFT code divides it among the atoms, and another division would give other shares.", "zero_of_the_shifts": "The blank only adds HfO₂ to HfO₂, which should shift nothing, yet its vacuum step lies 0.26 ± 0.05 V from that of the stack with no layer, for an unknown cause. So the zero of these shifts is unsure by about that much, and those from the blank were mostly more negative than the measured ones.", "threshold_shift_of_all_cells_V": {"mean": -0.466, "standard_error": 0.112, "cells": 119, "mean_from_the_stack_with_no_layer": -0.196}, "left_out_of_the_mean_because": "the gap was under 0.2 eV", "r2SCAN": {"vacuum_step_hafnia_less_silica_eV": -0.786, "slab_gap_eV": 0.051, "highest_filled_state_shares": {"O": 0.96, "Si": 0.0, "Hf": 0.04, "C": 0.0, "Lu": 0.0}, "lowest_empty_state_shares": {"O": 0.96, "Si": 0.0, "Hf": 0.04, "C": 0.0, "Lu": 0.0}, "threshold_shift_V": -0.553, "largest_force_left_eV_per_angstrom": 0.605, "dopants": {"C": {"effective_coordination_number": 2.47, "oxygen_bond_angstrom": 1.236, "share_of_its_oxygens_on_Si": 0.07, "share_of_its_oxygens_on_Hf": 0.47}, "Lu": {"effective_coordination_number": 5.77, "oxygen_bond_angstrom": 2.252, "share_of_its_oxygens_on_Si": 0.0, "share_of_its_oxygens_on_Hf": 0.62}}, "Si_O_Si_bridges": 47, "oxygens_on_one_Si": 2, "O_O_bonds": 0}, "structure_from_the_learned_potentials": {"cell_angstrom": [10.5, 10.5, 30.0], "elements": "O Si O O O O Si O O O Si O O O Si O O Si O Si O Si O O O Si O Si Si O Si Si O O O O Si O O O O O Si O O O O O Si Si Si Si O O O O O O O O Si O O Si Si Si O O Si O Si O Hf O O O Hf Hf Hf O O O Hf Hf O O O Hf Hf O O Hf O O O O Hf O O Hf Hf Hf O O O O O O Hf O Hf O O O O O Hf O Hf Hf O Hf O Hf O O O O O O Hf O Hf O O O O O Hf Hf O O O O O O O O C C O O C C O O O O O O C O Lu O Lu C O", "tags": "10101111011001011011101010001011110111000010000100101010010000010110110022222221112212211212111112211222112221112121212121212121221122121211121111111111111111111111111", "positions_angstrom": [[7.477, 0.186, 11.107], [9.276, 6.598, 8.743], [1.463, 10.252, 10.392], [2.996, 5.014, 5.026], [8.35, 2.581, 10.796], [8.514, 8.441, 11.847], [0.036, 4.97, 12.307], [9.91, 0.145, 12.154], [1.563, 6.036, 6.757], [8.611, 6.34, 10.18], [0.196, 0.66, 10.818], [9.256, 2.443, 7.311], [2.486, 1.594, 8.75], [3.188, 7.006, 16.823], [8.118, 1.306, 7.2], [9.598, 0.617, 9.623], [4.334, 5.153, 12.179], [5.619, 5.34, 8.297], [3.722, 0.808, 11.095], [2.85, 0.366, 9.805], [9.478, 3.857, 12.817], [3.418, 9.474, 7.28], [3.337, 2.778, 12.809], [8.483, 7.932, 8.225], [5.562, 1.295, 12.893], [4.455, 5.193, 5.729], [5.246, 6.572, 5.367], [1.819, 4.564, 6.094], [6.783, 1.048, 13.947], [4.248, 5.209, 7.387], [3.987, 1.298, 12.631], [1.08, 3.552, 10.129], [1.608, 4.837, 12.829], [0.177, 4.758, 10.714], [0.328, 7.123, 8.69], [6.847, 6.457, 12.04], [8.408, 9.972, 12.248], [2.612, 3.947, 10.542], [0.644, 3.569, 8.598], [4.739, 2.2, 7.443], [10.146, 8.079, 6.315], [4.772, 8.794, 6.704], [8.397, 6.866, 11.695], [6.522, 4.073, 7.778], [7.016, 1.912, 6.166], [3.622, 9.763, 8.883], [6.17, 6.789, 7.825], [7.591, 10.127, 13.642], [5.922, 2.996, 6.687], [5.887, 7.631, 6.452], [8.114, 1.185, 10.012], [8.675, 8.676, 6.799], [3.355, 0.323, 13.818], [8.685, 10.321, 6.848], [0.759, 2.178, 10.952], [0.257, 4.085, 5.99], [2.465, 3.141, 6.615], [9.687, 6.332, 12.56], [2.119, 8.528, 7.133], [7.323, 1.287, 8.614], [10.026, 3.853, 7.444], [3.101, 0.407, 6.547], [5.366, 3.873, 5.427], [5.85, 5.25, 11.539], [0.922, 7.451, 7.196], [8.102, 3.176, 12.299], [6.716, 3.99, 12.069], [9.201, 5.213, 7.844], [2.991, 4.212, 12.119], [5.588, 5.293, 9.915], [3.167, 1.871, 7.295], [7.318, 8.254, 5.961], [9.625, 2.443, 23.444], [8.27, 9.447, 24.905], [3.019, 5.943, 24.915], [8.27, 5.942, 24.906], [9.638, 5.942, 23.438], [6.968, 4.19, 24.544], [9.637, 9.444, 23.436], [1.965, 9.745, 20.762], [6.317, 1.065, 15.453], [6.764, 2.087, 18.284], [1.723, 7.693, 24.545], [6.975, 7.694, 24.536], [4.001, 6.126, 21.368], [8.211, 0.707, 22.954], [5.82, 2.445, 24.973], [3.544, 0.551, 20.59], [6.202, 9.154, 19.512], [2.961, 4.185, 22.964], [9.639, 2.088, 21.26], [1.715, 0.695, 24.552], [9.809, 0.414, 16.316], [4.46, 9.297, 21.22], [8.202, 8.563, 19.25], [6.09, 4.312, 20.291], [7.958, 1.833, 19.853], [0.567, 2.443, 24.974], [5.49, 4.191, 23.16], [9.338, 4.434, 17.615], [4.203, 4.271, 20.714], [4.385, 5.943, 23.442], [0.242, 4.191, 23.161], [5.83, 5.948, 24.964], [3.897, 2.429, 17.326], [1.221, 6.932, 20.34], [2.974, 7.695, 22.96], [5.489, 0.697, 23.16], [4.373, 2.444, 23.451], [2.98, 4.423, 19.218], [2.209, 2.91, 18.109], [6.755, 9.871, 17.591], [5.831, 9.442, 24.966], [9.652, 6.181, 18.558], [5.5, 7.695, 23.148], [4.911, 9.244, 14.242], [6.968, 0.696, 24.543], [6.902, 0.262, 20.44], [4.385, 9.445, 23.444], [0.244, 0.594, 20.588], [3.011, 2.446, 24.933], [2.901, 7.837, 20.91], [8.212, 4.184, 22.956], [9.81, 7.722, 20.186], [0.578, 5.947, 24.968], [9.427, 0.688, 19.058], [3.019, 9.446, 24.916], [1.907, 1.623, 19.695], [0.241, 0.698, 23.161], [2.96, 0.707, 22.965], [7.446, 5.658, 19.845], [6.276, 9.226, 9.19], [1.717, 4.19, 24.551], [8.262, 2.445, 24.923], [9.857, 9.431, 21.296], [0.252, 7.694, 23.151], [4.223, 2.336, 21.297], [8.225, 7.695, 22.951], [5.416, 1.123, 17.308], [9.038, 9.446, 17.59], [8.585, 3.787, 19.296], [0.577, 9.44, 24.967], [4.555, 0.122, 18.937], [8.317, 5.129, 15.902], [7.164, 5.525, 17.715], [5.035, 8.041, 17.608], [3.304, 7.615, 18.906], [6.47, 6.381, 15.755], [10.268, 1.563, 16.627], [4.105, 10.097, 14.706], [8.419, 8.395, 16.106], [6.252, 7.2, 20.044], [7.294, 5.712, 16.425], [5.644, 8.76, 10.038], [0.573, 7.171, 15.704], [0.174, 8.521, 18.369], [1.014, 1.695, 16.895], [7.87, 2.146, 13.5], [0.884, 4.431, 17.563], [5.012, 8.284, 10.885], [3.877, 7.545, 17.716], [3.97, 10.328, 15.928], [6.377, 8.555, 15.855], [9.484, 2.569, 16.658], [1.325, 6.528, 18.175], [0.234, 7.909, 14.916], [8.962, 6.152, 21.114]]}, "structure_after_r2SCAN": {"cell_angstrom": [10.5, 10.5, 30.0], "elements": "O Si O O O O Si O O O Si O O O Si O O Si O Si O Si O O O Si O Si Si O Si Si O O O O Si O O O O O Si O O O O O Si Si Si Si O O O O O O O O Si O O Si Si Si O O Si O Si O Hf O O O Hf Hf Hf O O O Hf Hf O O O Hf Hf O O Hf O O O O Hf O O Hf Hf Hf O O O O O O Hf O Hf O O O O O Hf O Hf Hf O Hf O Hf O O O O O O Hf O Hf O O O O O Hf Hf O O O O O O O O C C O O C C O O O O O O C O Lu O Lu C O", "tags": "10101111011001011011101010001011110111000010000100101010010000010110110022222221112212211212111112211222112221112121212121212121221122121211121111111111111111111111111", "positions_angstrom": [[7.46, 0.179, 11.055], [9.276, 6.598, 8.743], [1.429, 10.26, 10.384], [2.996, 5.014, 5.026], [8.275, 2.604, 10.838], [8.549, 8.465, 11.864], [-0.025, 4.971, 12.311], [9.867, 0.198, 12.15], [1.563, 6.036, 6.757], [8.599, 6.352, 10.175], [0.183, 0.694, 10.822], [9.256, 2.443, 7.311], [2.486, 1.594, 8.75], [2.716, 6.886, 16.609], [8.118, 1.306, 7.2], [9.594, 0.694, 9.623], [4.295, 5.222, 12.176], [5.619, 5.34, 8.297], [3.679, 0.852, 11.049], [2.817, 0.359, 9.781], [9.466, 3.828, 12.857], [3.418, 9.474, 7.28], [3.288, 2.862, 12.766], [8.483, 7.932, 8.225], [5.493, 1.346, 12.782], [4.455, 5.193, 5.729], [5.246, 6.572, 5.367], [1.819, 4.564, 6.094], [6.667, 1.069, 13.874], [4.248, 5.209, 7.387], [3.921, 1.394, 12.547], [1.049, 3.577, 10.134], [1.555, 4.901, 12.821], [0.098, 4.745, 10.722], [0.328, 7.123, 8.69], [6.763, 6.577, 11.962], [8.372, 9.998, 12.215], [2.566, 4.035, 10.524], [0.644, 3.569, 8.598], [4.739, 2.2, 7.443], [10.146, 8.079, 6.315], [4.772, 8.794, 6.704], [8.347, 6.905, 11.668], [6.522, 4.073, 7.778], [7.016, 1.912, 6.166], [3.622, 9.763, 8.883], [6.17, 6.789, 7.825], [7.505, 10.183, 13.573], [5.922, 2.996, 6.687], [5.887, 7.631, 6.452], [8.098, 1.221, 10.018], [8.675, 8.676, 6.799], [3.23, 0.47, 13.761], [8.685, 10.321, 6.848], [0.771, 2.201, 10.967], [0.257, 4.085, 5.99], [2.465, 3.141, 6.615], [9.585, 6.307, 12.572], [2.119, 8.528, 7.133], [7.323, 1.287, 8.614], [10.026, 3.853, 7.444], [3.101, 0.407, 6.547], [5.366, 3.873, 5.427], [5.806, 5.306, 11.532], [0.922, 7.451, 7.196], [8.051, 3.213, 12.339], [6.713, 4.101, 12.11], [9.201, 5.213, 7.844], [2.942, 4.305, 12.096], [5.552, 5.294, 9.912], [3.167, 1.871, 7.295], [7.318, 8.254, 5.961], [9.062, 2.513, 23.127], [7.708, 9.517, 24.588], [2.457, 6.012, 24.597], [7.707, 6.012, 24.589], [9.075, 6.012, 23.12], [6.406, 4.26, 24.226], [9.075, 9.514, 23.119], [1.407, 9.78, 20.492], [6.025, 1.026, 15.324], [6.146, 2.158, 18.096], [1.16, 7.762, 24.227], [6.412, 7.763, 24.219], [3.572, 6.224, 20.999], [7.649, 0.777, 22.637], [5.258, 2.515, 24.655], [2.946, 0.651, 20.32], [5.559, 9.298, 19.382], [2.399, 4.255, 22.646], [9.098, 2.173, 20.949], [1.153, 0.765, 24.234], [9.26, 0.324, 16.142], [3.93, 9.356, 20.903], [7.512, 8.157, 19.11], [5.739, 4.403, 19.952], [7.385, 1.956, 19.604], [0.005, 2.513, 24.657], [4.928, 4.26, 22.842], [8.896, 4.414, 17.184], [3.838, 4.35, 20.36], [3.823, 6.013, 23.125], [-0.321, 4.26, 22.844], [5.267, 6.018, 24.647], [3.357, 2.373, 16.938], [0.71, 6.912, 20.117], [2.411, 7.765, 22.643], [4.927, 0.767, 22.843], [3.811, 2.514, 23.134], [2.555, 4.408, 18.897], [1.734, 2.923, 17.779], [6.255, 9.881, 17.5], [5.268, 9.511, 24.649], [9.214, 6.094, 18.298], [4.938, 7.764, 22.831], [4.661, 9.247, 13.876], [6.406, 0.766, 24.226], [6.406, 0.28, 20.215], [3.822, 9.514, 23.127], [-0.326, 0.666, 20.277], [2.449, 2.516, 24.615], [2.353, 7.908, 20.615], [7.65, 4.254, 22.638], [9.361, 7.762, 20.081], [0.016, 6.016, 24.651], [8.797, 0.731, 18.809], [2.456, 9.516, 24.599], [1.369, 1.677, 19.413], [-0.321, 0.767, 22.844], [2.398, 0.776, 22.648], [7.197, 5.662, 19.436], [6.044, 8.733, 9.86], [1.154, 4.26, 24.233], [7.699, 2.515, 24.606], [9.264, 9.524, 21.002], [-0.31, 7.764, 22.834], [3.724, 2.424, 20.962], [7.662, 7.765, 22.633], [4.918, 1.136, 17.036], [8.345, 9.464, 17.41], [8.146, 3.807, 18.911], [0.015, 9.51, 24.65], [4.018, 0.175, 18.702], [7.863, 5.165, 15.528], [6.725, 5.584, 17.353], [4.554, 7.918, 17.445], [2.71, 7.731, 18.618], [5.976, 6.363, 15.385], [9.742, 1.475, 16.431], [3.906, 10.063, 14.458], [7.847, 8.381, 15.958], [5.845, 7.234, 19.878], [6.829, 5.737, 16.054], [5.171, 8.415, 10.554], [0.127, 7.227, 15.61], [-0.522, 8.57, 18.289], [0.476, 1.601, 16.722], [7.753, 2.211, 13.556], [0.438, 4.422, 17.16], [4.301, 8.072, 11.251], [3.365, 7.493, 17.49], [3.796, 10.067, 15.731], [5.791, 8.5, 15.685], [8.966, 2.491, 16.422], [0.819, 6.445, 17.962], [-0.02, 7.975, 14.771], [8.525, 6.115, 20.887]]}, "run_times": ["melt and quench of 2 cells with the learned potential PET-MAD, 64 runs (167 atoms): 2,391 to 5,762 s each on 4 vCPUs (AMD EPYC, Intel Xeon).", "r²SCAN relaxation, 122 runs (167 atoms): 195 to 1,183 s each on 16 vCPUs (AMD EPYC, Intel Xeon).", "HSE06 single point, 4 runs (167 atoms): 502 to 599 s each on 16 vCPUs (AMD EPYC).", "r²SCAN relaxation (167 atoms): 534 s on 16 vCPUs (AMD EPYC)."]}